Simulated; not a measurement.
{"formula": "CsMnSbS3", "space_group": "Cmcm", "property": "refractive index and optical absorption", "method": {"name": "r²SCAN+rVV10 by independent particles, moved to HSE06's gap, without excitons, local fields, phonons or spin–orbit coupling", "program": "dft", "known_error": "We have no test on magnets, and in our tests on 54 other crystals with direct gaps over 1.2 eV, it missed the refractive index measured below the gap by 3% on average."}, "notes": ["In a magnet one shift for all transitions is crude, and those within an ion's own shell, which colour many such crystals, are missing. If p, d or f levels of Sb form a band edge, spin–orbit coupling mixes them, which can brighten a weak or forbidden transition, though not one that parity forbids, and can shrink the spread between polarisations.", "HSE06 can hold up moments and open a false gap in a compound that is really a metal, as many with one d electron or a mixed valence are.", "The onsets share the error of HSE06's gap. In our tests on eight chalcogenides of divalent manganese, HSE06 missed the measured gap by 0.3 eV on average, and was about 1 eV too narrow in the one oxide.", "The remaining notes are on the crystal's structure and ground state.", "Without a U, the gap in r²SCAN+rVV10 of a compound with moments on an open d shell can be several times too narrow.", "r²SCAN+rVV10 can choose the wrong magnetic order, or give one to a crystal that really has none."], "caution": "Some of these results are doubtful; see the notes after them.", "structure": {"cell": {"a": 4.023, "b": 15.233, "c": 10.7}, "sites": [["Cs", "4c", 0, 0.2651, 0.25], ["Mn", "4c", 0, 0.5441, 0.25], ["Sb", "4a", 0, 0, 0], ["S", "4c", 0, 0.9549, 0.25], ["S", "8f", 0, 0.3808, 0.5558]], "relaxed_in": "r²SCAN+rVV10", "starting_structure": "a calculated one from the Open Quantum Materials Database"}, "values": {"refractive_index_at_long_wavelengths": 3.13, "electronic_permittivity": 9.78, "refractive_index_at_589_nm": 2.62, "refractive_index_at_589_nm_by_polarisation": {"along a": 3.12, "along b": 2.77, "along c": 1.81}, "birefringence_at_long_wavelengths": 1.453, "birefringence_at_589_nm": 1.317, "abbe_number": null, "onset_of_direct_absorption_at_1_per_μm_eV": 0.99, "onset_above_band_gap_eV": 0.1, "onset_of_direct_absorption_at_10_per_μm_eV": 1.11, "direct_absorption_at_589_nm_per_μm": 1.5, "efficiency_of_an_ideal_solar_cell_0.5_μm_thick_by_direct_absorption_percent": 26.7}, "ground_state": {"method": "r²SCAN+rVV10", "program": "dft", "energy_above_hull_meV_per_atom": 65, "magnetic_order": "antiferromagnetic"}, "notes_on_the_results": {"notes": ["Every transition is moved up by 0.36 eV, which makes the least direct gap 0.95 eV, as in HSE06. The band gap in HSE06 is 0.89 eV, and without phonons nothing is absorbed between the two.", "The transition across r²SCAN+rVV10's least direct gap is forbidden or nearly so: its Kane energy 2|p|²/m is under 0.01 eV. The first transition at that point whose mean Kane energy is 1 eV or more lies 0.07 eV higher.", "Some polarisation reaches 1 per μm at 0.97 eV, and at 2.43 eV all of them do, a spread of 1.46 eV. By axis, it is first reached at 2.42 eV along a, 2.13 eV along b and 0.97 eV along c.", "Up to 8 eV, the mean ε₂, smoothed by 0.1 eV, has peaks of 12 at 1.3 eV, 10 at 3.5 eV, 9.8 at 4.5 eV and 7.4 at 5.7 eV.", "Light of 589 nm lies above the direct gap, so the index there is the real part of a complex one, which we haven't tested and which can change fast with the wavelength. The mean index rises by 0.6961 from 656 to 486 nm, for an Abbe number of 2.3, which doesn't count, since the crystal absorbs at or near those wavelengths.", "Sunlight (AM1.5G) offers 52.1 mA/cm² above the band gap of 0.89 eV, of which a film 500 nm thick on a mirror, with no reflection at its front, absorbs 48.4 by direct transitions. With only the radiative loss of a perfect absorber with that gap, a film's efficiency would be 26.7%."]}, "run_times": {"this_property": ["HSE06 single point with band energies (24 atoms, 12 k-points, bands at 3 k-points, spin-polarised): 63 s on 32 vCPUs (Intel Xeon).", "PBEsol+U single point (24 atoms, 4 k-points, spin-polarised): 20 s on 4 vCPUs (Intel Xeon).", "HSE06 single point (24 atoms, 12 k-points, spin-polarised): 47 s on 32 vCPUs (Intel Xeon).", "r²SCAN+rVV10 single point with independent-particle optics (24 atoms, 60 k-points, 251 bands, k·p interpolation between the k-points, spin-polarised): 2.5 min on 16 vCPUs (AMD EPYC).", "r²SCAN+rVV10 single point with independent-particle optics (24 atoms, 60 k-points, 1 k-point for the optics, 57 empty bands, spin-polarised): 1.8 min on 16 vCPUs (Intel Xeon).", "Together these used 2.2 vCPU-hours."]}}